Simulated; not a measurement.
{"formula": "Nd2CuO4", "space_group": "I4/mmm", "property": "the electronic and static permittivities, Born charges and optical vibrations at Γ", "method": {"name": "the dielectric response, starting from the crystal as relaxed in HSE06+D3", "program": "our DFT code", "run_in": "HSE06+D3", "as_run": ["Our DFT code calculated the response to a field and the vibrations at Γ by perturbation theory in HSE06+D3, for the relaxed crystal, in its magnetic order and averaged over that order's domains. The force constants come from a coarser k-mesh than usual, on which soft polar vibrations come out too soft."], "by_quantity": ["birefringence: HSE06+D3, of the electrons alone, at long wavelengths; in size", "refractive index: HSE06+D3, of the electrons alone, at long wavelengths"], "in_general": "Perturbation theory gives the electronic permittivity and, except in most magnets, the Born charges. Where it can't take the ground state's functional, another stands in. Harmonic vibrations give the ions' part. Against measurements, r²SCAN's electronic permittivity was typically 5% off (HSE06's 2%), at worst 31% high or 66% low, and the top frequency 3%. Across 120 crystals, r²SCAN's static permittivity was typically 4% off below 20, and 21% above. Our DFT code gives the electrons' response and force constants. A repeat uses VASP. Our own scripts take slopes where runs give only forces or Berry phases, impose symmetry and sum rules, find the modes, and apply Gonze and Lee's formulas.", "caveats": ["Our PAW files hold the 4f electrons of Nd in the core, as those of a trivalent ion, so its 4f moments and levels are left out unless a method treats that shell by name."]}, "notes": ["Our DFT code calculated the response to a field and the vibrations at Γ by perturbation theory in HSE06+D3, for the relaxed crystal, in its magnetic order and averaged over that order's domains. The force constants come from a coarser k-mesh than usual, on which soft polar vibrations come out too soft."], "values": {"electronic_permittivity": 4.74, "static_permittivity": 15.1, "refractive_index": 2.177, "birefringence": 0.266, "lowest_optical_vibration_at_Γ_in_cm⁻¹": 130, "highest_vibration_at_Γ_without_the_longitudinal_shift_in_cm⁻¹": 536, "highest_vibration_at_Γ_with_the_longitudinal_shift_in_cm⁻¹": 636}, "structure": {"cell": {"a": 3.919, "c": 12.067}, "sites": [["Nd", "4e", 0, 0, 0.3515], ["Cu", "2a", 0, 0, 0], ["O", "4c", 0, 0.5, 0], ["O", "4d", 0, 0.5, 0.25]], "relaxed_in": "HSE06+D3", "starting_structure": "a measured one from the Crystallography Open Database"}, "notes_on_the_results": {"notes": ["Electronic permittivity ε∞, with the ions held: 5.12 in the plane of a and b and 3.99 along c, with a mean of 4.74. Well below the gap and above the vibrations, the mean gives a refractive index of 2.177, and the birefringence is 0.266, with the lower index for a field along c.", "Born charges in e, as means over directions: Nd +3.97, Cu +2.01 (principal values +0.71, +2.66 and +2.66), O1 −2.37 (principal values −2.97, −2.20 and −1.95), O2 −2.61 (principal values −2.77, −2.77 and −2.27).", "Static permittivity, with the ions free and the cell held: 16.4 in the plane of a and b and 12.5 along c, with a mean of 15.1. Of the 10.4 that the ions add to the mean, 4.14 comes from the vibration at 312 cm⁻¹ (kinetic energy 81% O and 17% Cu), 2.37 from that at 287 cm⁻¹ (84% O) and 1.75 from that at 132 cm⁻¹ (54% Cu, 25% O and 21% Nd). The polar vibrations' mean frequency, weighted by what each adds and taken over inverse squares, is 228 cm⁻¹.", "Optical vibrations at Γ, without the longitudinal shift, in cm⁻¹: 130 (×2), 132* (×2), 142*, 240, 287*, 291, 312* (×2), 364, 382* (×2), 525* (×2), 530 (×2), 536*. Those marked * are infrared-active. The lowest one's kinetic energy is 99% Nd, and the highest one's 97% O. With the field that a long polar wave brings, the highest frequency in any direction is 636 cm⁻¹, and that vibration's kinetic energy is 85% O."]}, "run_times": {"this_calculation": ["Our DFT code, HSE06+D3 DFPT Γ-point phonons with their ground state (14 atoms, 3×3×3 k-mesh, spin-polarised): 15 min on 16 vCPUs (AMD EPYC).", "Our DFT code, HSE06 single point (14 atoms, 48 k-points, spin-polarised): 1.7 min on 16 vCPUs (AMD EPYC).", "Our DFT code, HSE06 DFPT permittivity and Born charges with their ground state (14 atoms, 48 k-points, spin-polarised): 7.7 min on 32 vCPUs (AMD EPYC).", "Together these used 8.5 vCPU-hours."]}}